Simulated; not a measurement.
{"formula": "CsTaI6", "space_group": "C2/c", "property": "Bader charges", "method": {"name": "r²SCAN+rVV10, with Bader's analysis of the density", "program": "our DFT code", "known_error": "In our tests on over 100 crystals, our DFT code's and VASP's mean charges of an element differed by 0.01 e in the median, and by about 0.3 e at most, in perchlorates, where our DFT code's match a calculation with all the electrons."}, "notes": ["A Bader charge is not an oxidation state: in a salt it's usually smaller, and in an alloy it also counts how the atoms share the space.", "Our own script averages the atoms' charges, and gives any maximum of the density on a bond between two like atoms of a non-metal or metalloid to those atoms.", "The values leave out spin–orbit coupling.", "The remaining notes are on the crystal's structure and ground state.", "The gap of a halide in r²SCAN+rVV10 is typically 25 to 35% too narrow, by our tests.", "With spin–orbit coupling a gap in r²SCAN+rVV10 is usually too narrow, so it needn't be nearer the real one than the gap without."], "structure": {"cell": {"a": 13.571, "b": 7.075, "c": 13.753, "beta": 101.44}, "sites": [["Cs", "4e", 0, 0.0854, 0.25], ["Ta", "4c", 0.25, 0.25, 0], ["I", "8f", 0.0739, 0.4038, 0.8946], ["I", "8f", 0.147, 0.0693, 0.5346], ["I", "8f", 0.2124, 0.4121, 0.1712]], "relaxed_in": "r²SCAN+rVV10", "starting_structure": "a calculated one from the Materials Project"}, "values": {"mean_charges_e": {"Cs": 0.84, "Ta": 1.92, "I": -0.46}, "mean_basin_volumes_Å3": {"Cs": 39.3, "Ta": 14.3, "I": 45.0}}, "ground_state": {"method": "r²SCAN+rVV10", "program": "our DFT code", "energy_above_hull_meV_per_atom": 0, "magnetic_order": "none"}, "run_times": {"this_property": ["Our DFT code, r²SCAN+rVV10 single point with Bader charges (16 atoms, 72 k-points): 33 s on 16 vCPUs (AMD EPYC)."]}}